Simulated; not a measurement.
{"formula": "CaCu4P2", "space_group": "P4_2/mnm", "property": "Bader charges", "method": {"name": "r²SCAN, with Bader's analysis of the density", "program": "our DFT code", "known_error": "In our tests on over 100 crystals, our DFT code's and VASP's mean charges of an element differed by 0.01 e in the median, and by about 0.3 e at most, in perchlorates, where our DFT code's match a calculation with all the electrons."}, "notes": ["A Bader charge is not an oxidation state: in a salt it's usually smaller, and in an alloy it also counts how the atoms share the space.", "Our own script averages the atoms' charges, and gives any maximum of the density on a bond between two like atoms of a non-metal or metalloid to those atoms.", "Electrons between the atoms, as in an electride, count as an atom's unless the density has a maximum there."], "caution": "The crystal's structure or ground state is in some doubt; see the notes after the results.", "values": {"mean_charges_e": {"Ca": 1.39, "Cu": 0.16, "P": -1.02}, "mean_basin_volumes_Å3": {"Ca": 12.2, "Cu": 12.3, "P": 19.0}}, "structure": {"cell": {"a": 7.256, "c": 3.769}, "sites": [["Ca", "2a", 0, 0, 0], ["Cu", "8i", 0.1639, 0.5834, 0], ["P", "4f", 0.2805, 0.2805, 0]], "relaxed_in": "r²SCAN", "starting_structure": "a calculated one from the Materials Project"}, "ground_state": {"method": "r²SCAN", "program": "our DFT code", "energy_above_hull_meV_per_atom": 0, "magnetic_order": "none"}, "notes_on_the_results": {"notes": ["The remaining notes are on the crystal's structure and ground state.", "Learned potentials relaxed some other structures of this formula and put them higher, and DFT didn't calculate them, so one may still be lower."]}, "run_times": {"this_property": ["Our DFT code, r²SCAN single point with Bader charges (14 atoms, 448 k-points): 31 s on 4 vCPUs (AMD EPYC)."]}}